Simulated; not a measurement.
{"formula": "Ba2YCu3O7", "space_group": "Pmmm", "property": "relaxed structure and ground state", "method": {"name": "B3LYP", "program": "dft", "in_general": "The crystal is relaxed with density functional theory in a plane-wave PAW code, using B3LYP, a hybrid functional that was fitted to molecules, with a fifth of exact exchange, with spin. DFT starts from a learned potential's guess (PET-MAD or PET-OMat) where that lies near the starting structure, and from the starting structure too where the guess goes far. A few collinear magnetic orders are tried wherever a moment survives, and the relaxation keeps the starting symmetry unless such an order lowers it. All this is at 0 K, for perfectly ordered crystals, without zero-point energy, spin–orbit coupling, a Hubbard U or long-range dispersion forces. Here r²SCAN relaxes each crystal first and searches its magnetic orders. B3LYP then relaxes it again on a coarser k-mesh, and its energy is corrected to the usual mesh by the change that r²SCAN shows between the two. In HSE06, where we tested it, that leaves an error of about 2 meV per atom in an insulator, and up to 20 in a metal. Where both functionals give a crystal no moments and a gap of over 0.15 eV, and r²SCAN shows that the coarser mesh displaces its structure, that is corrected in the same way."}, "notes": ["B3LYP began from r²SCAN's result, and ran on a coarser k-mesh. Its energy is corrected to the usual mesh by the change that r²SCAN shows between the two, which in a metal leaves it uncertain by 5 to 20 meV per atom."], "caution": "Some of these results are doubtful; see the notes after them.", "structure": {"cell": {"a": 3.864, "b": 3.894, "c": 12.011}, "sites": [["Ba", "2q", 0, 0, 0.3142], ["Y", "1a", 0, 0, 0], ["Cu", "1h", 0.5, 0.5, 0.5], ["Cu", "2t", 0.5, 0.5, 0.1386], ["O", "1d", 0.5, 0, 0.5], ["O", "2r", 0, 0.5, 0.1197], ["O", "2s", 0.5, 0, 0.1195], ["O", "2t", 0.5, 0.5, 0.3473]], "relaxed_in": "B3LYP", "starting_structure": "a measured one from the Crystallography Open Database", "before_relaxation": {"space_group": "Pmmm", "cell": {"a": 3.814, "b": 3.881, "c": 11.639}, "sites": [["Ba", "2q", 0, 0, 0.3173], ["Y", "1a", 0, 0, 0], ["Cu", "1h", 0.5, 0.5, 0.5], ["Cu", "2t", 0.5, 0.5, 0.1455], ["O", "1d", 0.5, 0, 0.5], ["O", "2r", 0, 0.5, 0.1225], ["O", "2s", 0.5, 0, 0.123], ["O", "2t", 0.5, 0.5, 0.3412]]}}, "values": {"volume_Å3_per_atom": 13.9, "density_g_per_cm3": 6.12, "formation_energy_eV_per_atom": -1.985, "band_gap_eV": 0.0, "magnetic_order": "ferrimagnetic", "net_spin_moment_μB_per_formula_unit": 0.03, "largest_atomic_spin_moment_μB": 0.61}, "measured": ["Measured at an unlisted temperature: a = 3.814 Å, b = 3.881 Å and c = 11.639 Å (Capponi et al., Europhysics Letters (EPL), 1987; COD 1001455). The relaxed volume is 4.9% larger. In the measured cell, the relaxed fractional coordinates put every atom within 0.08 Å of its measured place."], "notes_on_the_results": {"notes": ["Relaxed Ba₂YCu₃O₇: space group Pmmm, 13 atoms in the primitive cell, 13.90 Å³ per atom, 6.12 g/cm³", "Neighbours: Ba has 10 O at 2.77 to 3.04 Å. Y has 8 O (4 at 2.41 and 4 at 2.42 Å) [YO₈ cube]. Cu1 has 4 O (2 at 1.83 and 2 at 1.95 Å) [CuO₄ square]. Cu2 has 5 O (2 at 1.95, 2 at 1.96 and 1 at 2.51 Å) [CuO₅ square pyramid]. O1 has 2 Cu at 1.95 Å (180° apart) and 4 Ba at 2.95 Å. O2 and O3 have 2 Cu at 1.95 to 1.96 Å (167° apart), 2 Y at 2.41 to 2.42 Å and 2 Ba at 3.03 to 3.04 Å. O4 has 2 Cu at 1.83 and 2.51 Å (180° apart) and 4 Ba at 2.77 Å. The shortest Y–Cu distance is 3.21 Å, Cu–Cu 3.33 Å, Ba–Cu 3.46 Å, Ba–Y 3.77 Å, Ba–Ba 3.86 Å and Y–Y 3.86 Å.", "Formation energy: −1.985 eV per atom, from bcc Ba (space group Im-3m), hcp Y (space group P6_3/mmc, antiferromagnetic in the lowest state that our search found in B3LYP, unlike the real metal), fcc Cu (space group Fm-3m) and O₂ molecules.", "Magnetism: ferrimagnetic, with a net moment of 0.03 μB per formula unit (μ₀M = 0.002 T). Spins are opposed in all of the Cu2–Cu2 pairs at 3.33 Å and in all at 3.86 Å. The pairs that O bridges at over 140° are Cu–O–Cu at 3.86 Å (167°) and 3.89 Å (167°), all opposed. The moments within atomic spheres, whose radii are about 0.4 of each atom's shortest bond and so grow with it, are Cu2 ±0.61 μB. This order is the lowest that a search in r²SCAN found from 11 collinear starts. In r²SCAN itself, the best order with opposed spins lies 26 meV per magnetic atom below parallel spins.", "r²SCAN had relaxed the crystal to 13.23 Å³ per atom.", "Band gap (B3LYP): none, so it is a metal. The run keeps the crystal's symmetry, so it would miss a gap that needs orbitals or charges to order."]}, "run_times": {"this_calculation": ["r²SCAN single point, 10 runs: from 20 s (13 atoms, 120 k-points, light settings) to 2.9 min (26 atoms, 60 k-points, spin-polarised, light settings) on 4 vCPUs, summing to 13 min.", "r²SCAN single point, 11 runs (spin-polarised): from 12 s (26 atoms, 64 k-points, light settings) to 6.2 min (13 atoms, 486 k-points) on 16 vCPUs, summing to 16 min.", "r²SCAN relaxation, 3 runs: from 22 s (13 atoms, 486 k-points, 5 steps) to 3.7 min (26 atoms, 135 k-points, spin-polarised, 7 steps) on 16 vCPUs, summing to 5.2 min.", "r²SCAN+U single point, 10 runs: from 32 s (13 atoms, 120 k-points, light settings) to 4.5 min (13 atoms, 50 k-points, spin-polarised) on 4 vCPUs (Intel Xeon), summing to 12 min.", "r²SCAN+U single point, 16 runs (spin-polarised): from 10 s (26 atoms, 60 k-points, light settings) to 56 s (13 atoms, 486 k-points) on 16 vCPUs, summing to 5.8 min.", "r²SCAN+U search for the lowest filling of the orbitals, 2 runs (spin-polarised, light settings): 21 s (26 atoms, 9 k-points) and 1.9 min (13 atoms, 18 k-points) on 4 vCPUs (Intel Xeon).", "B3LYP single point, 4 runs (26 atoms, 64 k-points, spin-polarised): 9.6 to 23 min each on 32 vCPUs, summing to 70 min.", "B3LYP single point, 2 runs (13 atoms, 128 k-points): 2.5 to 3.5 min each on 16 vCPUs (Intel Xeon).", "PBEsol+U single point, 4 runs (26 atoms, 9 k-points, spin-polarised): 17 to 25 s each on 4 vCPUs (Intel Xeon), summing to 85 s.", "PBEsol+U search for the lowest filling of the orbitals, 2 runs (26 atoms, 9 k-points, spin-polarised, light settings): 38 s to 1.9 min each on 4 vCPUs (Intel Xeon).", "B3LYP relaxation (26 atoms, 64 k-points, spin-polarised, 7 steps): 7.1 h on 32 vCPUs (Intel Xeon).", "B3LYP relaxation, unfinished, 2 runs (26 atoms, 64 k-points, spin-polarised): 10 h each on 32 vCPUs.", "Together these used 917 vCPU-hours."]}}